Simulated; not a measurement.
{"formula": "SrAg3Se3", "space_group": "R-3", "property": "relaxed structure and formation energy", "method": {"name": "r²SCAN+rVV10", "program": "dft"}, "notes": ["A learned potential took the relaxation's first steps, and DFT finished it. No distortion of lower symmetry was looked for, except any that an order of spins or orbitals brings, so the crystal may be unstable against one.", "The hull is built from a list of measured and predicted phases of these elements, in the same method. Most of those were relaxed by a learned potential and then loosely by DFT, which in a few left the potential's cell as it was.", "In our tests the cohesive energies of 22 transition metals missed by 0.4 eV per atom on average, and a compound carries its elements' errors in proportion.", "The states at the Fermi level are averaged over about 0.1 eV.", "The formation energy is relative to fcc Ag, fcc Sr (ferromagnetic in r²SCAN+rVV10, unlike the real metal; the moments lower that metal by about 8 meV per Sr atom) and trigonal Se.", "Our list of phases has no other structure of this formula, so none was compared."], "structure": {"cell": {"a": 7.476, "c": 21.688}, "sites": [["Ag", "18f", -0.0004, 0.3424, 0.1252], ["Sr", "6c", 0, 0, 0.3335], ["Se", "18f", 0.0002, 0.3266, 0.9181]], "relaxed_in": "r²SCAN+rVV10", "before_relaxation": {"source": "a calculated one from the Alexandria database", "space_group": "R-3", "cell": {"a": 7.618, "c": 21.961}, "sites": [["Ag", "18f", 0.0002, 0.338, 0.1237], ["Sr", "6c", 0, 0, 0.3337], ["Se", "18f", 0.0007, 0.3322, 0.9171]]}}, "values": {"formation_energy_eV_per_atom": -0.666, "energy_above_hull_meV_per_atom": 100, "cohesive_energy_eV_per_atom": 3.46, "band_gap_eV": 0.0, "states_at_fermi_level_per_eV_per_atom": 0.65, "unenhanced_sommerfeld_coefficient_mJ_per_K2_per_mol_of_atoms": 1.53, "density_g_per_cm3": 6.15, "volume_Å3_per_atom": 24.99, "magnetic_order": "none", "dimensions_of_bonding": 3, "is_polar": false, "nearest_neighbours_Å": {"Ag–Se": 2.65, "Sr–Se": 3.08}, "neighbours": {"Ag": "4 Se at 2.65 to 2.74 Å and 3 Ag (2 at 3.05 and 1 at 3.13 Å) [AgSe₄ tetrahedron, angles 104 to 112°]", "Sr": "6 Se at 3.08 Å [SrSe₆ octahedron]", "Se": "4 Ag at 2.65 to 2.74 Å and 2 Sr at 3.08 Å"}, "shortest_distances_of_other_pairs_Å": {"Ag–Sr": 3.66}, "lowest_mixture_of_other_formulas": [{"formula": "Ag2Se", "space_group": "P2_12_12_1", "share_of_atoms": 0.571, "formation_energy_eV_per_atom": -0.125, "structure_is_from": "the Materials Project"}, {"formula": "SrSe", "space_group": "Fm-3m", "share_of_atoms": 0.286, "formation_energy_eV_per_atom": -2.388, "structure_is_from": "the Materials Project"}, {"formula": "AgSe2", "space_group": "Pa-3", "share_of_atoms": 0.143, "formation_energy_eV_per_atom": -0.088, "structure_is_by_analogy": true}], "energy_above_that_mixture_meV_per_atom": 100}, "notes_on_the_results": {"notes": ["Through its 4 Se, Ag shares edges with 3 Ag and 2 Sr, and corners with 6 Ag (Ag–Se–Ag 106 to 112°) and 4 Sr. Through its 6 Se, Sr shares edges with 6 Ag and 3 Sr, and corners with 12 Ag.", "No lower state came from starting with parallel or opposed spins."], "on_the_method": {"known_error": "On compounds with a large volume per atom in our tests, it missed measured formation enthalpies by 0.06 eV per atom and volumes by 1.7% on average. Its competing phases and elements may have used any of our builds. Put on one zero, their energies agreed within 0.13 meV per atom in nine of ten, but about one magnetic run in fifty ended in another state."}}, "run_times": {"relaxation_and_ground_state": ["The learned potential PET-MAD, first guess at the structure, which DFT may not use (14 atoms): 13 s on 4 vCPUs (Intel Xeon).", "r²SCAN+rVV10 single point, 2 runs (14 atoms): 18 s (25 k-points, spin-polarised) and 18 s (100 k-points, light settings) on 4 vCPUs (Intel Xeon).", "r²SCAN+rVV10 single point, 10 runs: from 6 s to 25 s (both of those: 14 atoms, 100 k-points, spin-polarised, light settings) on 16 vCPUs, summing to 2.6 min.", "r²SCAN+rVV10 relaxation (14 atoms, 100 k-points, 6 steps): 8 s on 16 vCPUs (AMD EPYC).", "r²SCAN+rVV10 single point with band energies (14 atoms, 162 k-points, bands at 138 k-points): 29 s on 16 vCPUs (Intel Xeon).", "Together these used 54 vCPU-minutes."]}}